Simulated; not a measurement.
{"formula": "KLiS2O7", "space_group": "P-1", "property": "spin–orbit splittings at the band edges", "method": {"name": "r²SCAN with spin–orbit coupling", "program": "dft", "known_error": "In our tests on 11 semiconductors with no atom heavier than tellurium, r²SCAN's split-off energies were typically 5% under the measured ones (in Carrier and Wei, arXiv:cond-mat/0403409), while its gaps are usually too narrow, and its spin splittings have had only one test against measurement (Sakano et al., arXiv:1205.3005)."}, "notes": ["The bands, and so the gap, were made self-consistent with spin–orbit coupling, with no atom moved.", "The crystal has an inversion, which with time reversal keeps every level twofold, so no band's spins are split.", "The remaining notes are on the crystal's structure and ground state.", "The gap in r²SCAN is typically 20 to 30% too narrow, by our tests."], "structure": {"cell": {"a": 5.34, "b": 7.384, "c": 7.488, "alpha": 102.68, "beta": 92.04, "gamma": 95.51}, "sites": [["K", "2i", 0.1938, 0.2847, 0.4301], ["Li", "2i", 0.1833, 0.1069, 0.894], ["S", "2i", 0.2997, 0.6988, 0.9014], ["S", "2i", 0.3097, 0.7834, 0.2934], ["O", "2i", 0.0979, 0.8939, 0.2978], ["O", "2i", 0.1223, 0.8393, 0.9075], ["O", "2i", 0.2257, 0.528, 0.7693], ["O", "2i", 0.2727, 0.6317, 0.0951], ["O", "2i", 0.2975, 0.6626, 0.4212], ["O", "2i", 0.4395, 0.2254, 0.0984], ["O", "2i", 0.4467, 0.1111, 0.7054]], "relaxed_in": "r²SCAN", "starting_structure": "a guess, made by putting other elements into another crystal's structure, and relaxing or resizing it with learned potentials"}, "values": {"r²SCAN_gap_without_the_coupling_eV": 6.51, "r²SCAN_gap_with_the_coupling_eV": 6.51, "valence_top_at": "Γ", "conduction_bottom_at": "Γ", "valence_spin_splitting_meV": 0, "valence_spin_splitting_coefficient_α_eV_Å": 0, "conduction_spin_splitting_meV": 0, "conduction_spin_splitting_coefficient_α_eV_Å": 0}, "ground_state": {"method": "r²SCAN", "program": "dft", "energy_above_hull_meV_per_atom": 0, "magnetic_order": "none"}, "notes_on_the_results": {"notes": ["Without the coupling, neither edge is a threefold level that lies clear of the other bands, so no split-off energy is given."]}, "run_times": {"this_property": ["r²SCAN+SOC single point with band energies (22 atoms, 36 k-points, with a search for the band edges over many further k-points): 30 s on 16 vCPUs (Intel Xeon)."]}}